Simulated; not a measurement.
{"formula": "K2Ti8O17", "space_group": "C2/m", "property": "orbital make-up of the electronic states", "method": {"name": "r²SCAN, with Löwdin's projections of the states", "program": "our DFT code", "known_error": "In our tests on 61 crystals, our DFT code and VASP agreed within 0.05 eV on a centre and 1 point on a share nine times in ten, but another choice of orbitals often changes a share by 10 to 60% of itself, and typically moves a centre by 0.1 eV, or by 0.3 for an early metal's d and 0.7 for a metal's p."}, "notes": ["Our DFT code projects the states on free atoms' orbitals, made orthogonal by Löwdin's method, and our own script averages over energy, so counts and shares are approximate.", "A shell's centre is the mean energy of the middle 80% of its filled states, over all its element's atoms, and its marks are the means around their 10% and 90% points. Its count includes its share of the bonds, so a formally empty shell has one too.", "What a shell has below the lowest energy that is counted, as in the 2s bands of N, O and F, is left out, so its count can be short.", "Energies are from the valence-band top, and states are counted down to −12 eV, or −17 for K 3p. A shell may have gaps between its marks, so its centre is a mean and needn't be a level. Weight in a distant band can pull a mark far out, and the centre too.", "The shares of the highest filled and the lowest empty state are means over any states that are degenerate with them. Those within 0.3 eV can differ, since a flatter band nearby can outweigh that state.", "The rest of the states lies in shells that aren't named, such as most elements' outer s, or in no orbital, as between the atoms. Most metals' empty p shells aren't projected on, so their neighbours' counts and shares take in part of that weight.", "The remaining notes are on the crystal's structure and ground state.", "In a wide-gap oxide of Ti, V, Nb, Ta, Mo or W, the gap in r²SCAN is typically 0 to 15% below the measured edge of absorption, by our tests."], "structure": {"cell": {"a": 15.752, "b": 3.768, "c": 12.03, "beta": 96.04}, "sites": [["K", "4i", 0.446, 0, 0.1959], ["Ti", "4i", 0.1104, 0, 0.0699], ["Ti", "4i", 0.1522, 0, 0.3272], ["Ti", "4i", 0.1941, 0, 0.5757], ["Ti", "4i", 0.241, 0, 0.8314], ["O", "2a", 0, 0, 0], ["O", "4i", 0.0666, 0, 0.2168], ["O", "4i", 0.108, 0, 0.461], ["O", "4i", 0.1513, 0, 0.7092], ["O", "4i", 0.1693, 0, 0.9344], ["O", "4i", 0.229, 0, 0.1813], ["O", "4i", 0.2722, 0, 0.4325], ["O", "4i", 0.313, 0, 0.6782], ["O", "4i", 0.3615, 0, 0.9161]], "relaxed_in": "r²SCAN", "starting_structure": "a calculated one from the Materials Project"}, "values": {"filled_shells": {"K 3p": {"electrons_per_atom": 6.0, "centre_eV": -11.01, "lower_mark_eV": -11.1, "upper_mark_eV": -10.9}, "Ti 3d": {"electrons_per_atom": 2.0, "centre_eV": -2.89, "lower_mark_eV": -4.2, "upper_mark_eV": -1.1}, "O 2p": {"electrons_per_atom": 4.9, "centre_eV": -2.11, "lower_mark_eV": -4.0, "upper_mark_eV": -0.5}}, "shares_within_0.3_eV_of_the_valence_band_top_percent": {"O 2p": 93, "Ti 3d": 5, "the rest": 1}, "shares_within_0.3_eV_of_the_conduction_band_bottom_percent": {"Ti 3d": 92, "O 2p": 6, "the rest": 2}, "shares_of_the_highest_filled_state_percent": {"O 2p": 94, "Ti 3d": 5, "the rest": 1}, "shares_of_the_lowest_empty_state_percent": {"Ti 3d": 97, "O 2p": 2}}, "ground_state": {"method": "r²SCAN", "program": "our DFT code", "energy_above_hull_meV_per_atom": 14, "magnetic_order": "none"}, "notes_on_the_results": {"notes": ["The highest energy at which K 3p holds most of the states is −10.82 eV, and the next band begins 5.95 eV above that."]}, "run_times": {"this_property": ["Our DFT code, r²SCAN single point with density of states (27 atoms, 147 k-points, 1,125-point k-mesh for the density of states): 1.9 min on 16 vCPUs (Intel Xeon)."]}}